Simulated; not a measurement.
{"formula": "Cs3PrEr2Te6", "space_group": "C2/m", "property": "electric field gradients and quadrupole couplings", "method": {"name": "r²SCAN+rVV10", "program": "our DFT code", "known_error": "In our tests on 74 crystals, 83 quadrupole couplings of various elements lay typically 10% from the measured ones, and within 25% four times in five, though small ones can be far off."}, "notes": ["The gradients are for atoms at rest. Vzz is the tensor's principal value of largest size. A coupling is the size of eQVzz/h, for the isotope's tabulated quadrupole moment Q (Stone, IAEA, INDC(NDS)-0833, 2021). A site's number counts its element's sites in the structure's order.", "Spin–orbit coupling is left out, which can move the gradients at and beside Te. In our tests it moved some heavy elements' by next to nothing, and Bi's in Bi₂Se₃ by over half.", "Any hyperfine field from the 4f moments of Pr and Er is left out.", "The remaining notes are on the crystal's structure and ground state.", "Pr and Er are calculated as trivalent, with their 4f electrons held in the core, so those moments and levels are left out. Their PAW files are pslibrary's, regenerated with an added f projector that was set by agreement with VASP.", "The gap in r²SCAN+rVV10 is typically 20 to 30% too narrow, by our tests.", "With spin–orbit coupling a gap in r²SCAN+rVV10 is usually too narrow, so it needn't be nearer the real one than the gap without.", "The ground state's values with spin–orbit coupling are our DFT code's without it, plus the changes that VASP finds in r²SCAN, since our DFT code can't add it with our PAW files that hold 4f electrons in the core."], "caution": "Some of these results are doubtful; see the notes after them.", "values": {"sites": {"Cs1": {"Vzz_1e21_V_per_m2": -10.4, "asymmetry": 0.04, "Vzz_axis": "at 37° to its shortest bond (to Te)", "isotope": "133Cs", "quadrupole_coupling_size_MHz": 0.863, "highest_NQR_line_MHz": 0.185}, "Cs2": {"Vzz_1e21_V_per_m2": -10.3, "asymmetry": 0.01, "Vzz_axis": "at 42° to its shortest bond (to Te)", "isotope": "133Cs", "quadrupole_coupling_size_MHz": 0.852, "highest_NQR_line_MHz": 0.183}, "Pr": {"Vzz_1e21_V_per_m2": null}, "Er": {"Vzz_1e21_V_per_m2": null}, "Te1": {"Vzz_1e21_V_per_m2": -1.93, "asymmetry": 0.99}, "Te2": {"Vzz_1e21_V_per_m2": -1.8, "asymmetry": 0.75}}}, "structure": {"cell": {"a": 7.839, "b": 13.576, "c": 9.238, "beta": 106.44}, "sites": [["Cs", "2a", 0, 0, 0], ["Cs", "4g", 0, 0.3377, 0], ["Pr", "2d", 0, 0.5, 0.5], ["Er", "4h", 0, 0.1671, 0.5], ["Te", "4i", 0.2186, 0, 0.691], ["Te", "8j", 0.2369, 0.3275, 0.6931]], "relaxed_in": "r²SCAN+rVV10", "starting_structure": "a calculated one from the Alexandria database"}, "ground_state": {"method": "r²SCAN+rVV10", "program": "our DFT code", "energy_above_hull_meV_per_atom": 4, "magnetic_order_without_4f_moments": "none"}, "notes_on_the_results": {"notes": ["In 10²¹ V/m², Vzz comes out as +1.8 (asymmetry 0.25) at Pr and +0.27 (asymmetry 0.62) at Er. That isn't given as a value, since the 4f electrons are frozen as a round shell, which leaves out their own gradient.", "Where the asymmetry is near 1, Vzz's sign and axis say little.", "The remaining notes are on the crystal's structure and ground state.", "The ground state's band edges weren't searched for again with spin–orbit coupling, so its gap with that may be too wide."]}, "run_times": {"this_property": ["Our DFT code, r²SCAN+rVV10 single point with electric field gradients (12 atoms, 100 k-points): 16 s on 16 vCPUs (Intel Xeon)."]}}